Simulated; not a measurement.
{"formula": "RbPuGe2Br8", "space_group": "P-1", "property": "band gap", "method": {"name": "HSE06, without phonons or spin–orbit coupling", "program": "dft", "known_error": "We have no test on such magnets, and in our tests on four magnetic dioxides of actinides HSE06 missed the measured gap by 0.3 eV on average."}, "notes": ["The least direct gap is taken within one spin.", "Spin–orbit coupling, which is left out, splits a partly filled f shell, and may change this gap markedly.", "Coordinates of k are in the reciprocal axes of the conventional cell.", "The remaining notes are on the crystal's structure and ground state.", "A partly filled 5f shell has several states in r²SCAN, and a calculation can end in one that is up to 0.1 eV per atom above the lowest, with another gap and another ranking of the magnetic orders.", "r²SCAN puts the filled 5f levels of plutonium too high and the empty ones too low, so the real gap may be much wider than r²SCAN's, as it was by 1.5 to 2 eV in our tests of three dioxides.", "r²SCAN+rVV10 can choose the wrong magnetic order, or give one to a crystal that really has none."], "caution": "The crystal's structure or ground state is in some doubt; see the notes after the results.", "values": {"band_gap_eV": 2.92, "gap_type": "indirect", "valence_top_at": "zone-boundary point k = (0, 0.5, −0.5)", "conduction_bottom_at": "zone-boundary point k = (0.5, −0.5, 0)", "least_direct_gap_eV": 2.97, "least_direct_gap_at": "zone-boundary point k = (0, 0.5, −0.5)", "band_gap_with_spin_orbit_eV": null}, "structure": {"cell": {"a": 6.417, "b": 7.075, "c": 9.404, "alpha": 97.54, "beta": 85.83, "gamma": 91.8}, "sites": [["Rb", "1a", 0, 0, 0], ["Pu", "1b", 0, 0, 0.5], ["Ge", "2i", 0.4774, 0.5187, 0.2547], ["Br", "2i", 0.2573, 0.1608, 0.2847], ["Br", "2i", 0.2485, 0.6562, 0.4793], ["Br", "2i", 0.247, 0.6055, 0.0783], ["Br", "2i", 0.271, 0.1518, 0.7183]], "relaxed_in": "r²SCAN+rVV10", "starting_structure": "a calculated one from the Alexandria database"}, "ground_state": {"method": "r²SCAN+rVV10", "program": "dft", "energy_above_hull_meV_per_atom": 77, "band_gap_eV": 1.04, "band_gap_with_spin_orbit_eV": 0.91, "magnetic_order": "ferromagnetic"}, "notes_on_the_results": {"notes": ["Both edges belong to the majority spin.", "HSE06 with spin–orbit coupling isn't set up here for magnets. The change that the coupling makes in r²SCAN+rVV10 would leave a gap of 2.79 eV, but what it does to this partly filled shell there needn't hold in HSE06.", "The remaining notes are on the crystal's structure and ground state.", "The ground state's moments on plutonium are the spins alone, without the orbital moments that spin–orbit coupling brings. The real moments on plutonium, and their order, may be quite different, or they may vanish."]}, "run_times": {"this_property": ["HSE06 single point with band energies, 2 runs (12 atoms, 18 k-points, bands at 9 k-points, spin-polarised): 18 to 69 min each on 16 vCPUs (Intel Xeon).", "PBEsol+U single point, 2 runs (12 atoms, 8 k-points, spin-polarised): 9 to 37 s each on 4 vCPUs (AMD EPYC).", "PBEsol+U search for the lowest filling of the orbitals (12 atoms, 8 k-points, spin-polarised, light settings): 42 s on 4 vCPUs (AMD EPYC).", "Together these used 23 vCPU-hours."]}}